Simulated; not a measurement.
{"formula": "LiPbNpCl6", "space_group": "P-31c", "property": "Mössbauer parameters", "of": {"nucleus": "237Np"}, "method": {"name": "r²SCAN", "program": "dft", "known_error": "In our tests its isomer shifts missed 6 measured ones by 6 mm/s on average, of a range of 92."}, "notes": ["The parameters are for atoms at rest. They are calculated with harder PAW data than usual. Velocities are for the γ ray of 59.54 keV. They are calculated without the U, on the structure and in the magnetic order that r²SCAN+U gave. The coupling is eQVzz, for the ground level's tabulated quadrupole moment Q of +3886 mb (Stone, IAEA, INDC(NDS)-0833, 2021).", "The isomer shift is against NpAl₂, from the density at the nucleus by a straight line that is fitted to the measured shifts of 6 sites. So few sites, of which only one is in a metal, make the known error itself unsure. The one of Np(VI) was missed by 16 mm/s when it was left out of the fit. We haven't compared this nucleus's calculated couplings with measured ones.", "Spin–orbit coupling is left out, which can move the gradients at and beside Pb and Np. In our tests it moved some heavy elements' by next to nothing, and Bi's in Bi₂Se₃ by over half.", "The gradients are those of the magnetic state, whose order, uneven filling of the orbitals or slight distortion can give a site a gradient or an asymmetry that the structure's symmetry forbids.", "The remaining notes are on the crystal's structure and ground state.", "The ground state's moments on neptunium are the spins alone, without the orbital moments that spin–orbit coupling brings. The real moments on neptunium, and their order, may be quite different, or they may vanish.", "With spin–orbit coupling a gap in r²SCAN+U is usually too narrow, so it needn't be nearer the real one than the gap without.", "r²SCAN+U can choose the wrong magnetic order, or give one to a crystal that really has none."], "caution": "The crystal's structure or ground state is in some doubt; see the notes after the results.", "structure": {"cell": {"a": 6.803, "c": 12.687}, "sites": [["Li", "2c", "1/3", "2/3", 0.25], ["Pb", "2b", 0, 0, 0], ["Np", "2d", "2/3", "1/3", 0.25], ["Cl", "12i", 0.017, 0.361, 0.1299]], "relaxed_in": "r²SCAN+U (U = 1 eV on Np)", "starting_structure": "a calculated one from the Alexandria database"}, "values": {"sites": {"Np": {"isomer_shift_mm_per_s": 29, "quadrupole_coupling_mm_per_s": null}}}, "ground_state": {"method": "r²SCAN+U", "program": "dft", "energy_above_hull_meV_per_atom": 59, "magnetic_order": "ferromagnetic", "kind_of_order_is_decided_in_this_method": false}, "notes_on_the_results": {"notes": ["At Np the calculation gives a quadrupole coupling eQVzz of +3.33 mm/s, from Vzz = +1.70 along c and η = 0, with Vzz in 10²¹ V/m².", "No quadrupole coupling is given as a value, since the f shell may be partly filled, and this calculation can't be relied on for which of its orbitals are filled.", "No hyperfine field is given, since at Np it usually comes mostly from the 5f electrons' orbital moment, which needs spin–orbit coupling.", "The remaining notes are on the crystal's structure and ground state.", "The magnetic order is undecided, since the lowest states are too close to rank with confidence.", "The gap depends on the order: in r²SCAN+U and on the same k-points, another state, with opposed spins and no net moment, has a gap that is 0.06 eV wider.", "The electrons with a U may settle in several states, and this is the lowest that a search found in this cell."]}, "run_times": {"this_property": ["r²SCAN single point (18 atoms, 32 k-points, spin-polarised): 65 s on 4 vCPUs (Intel Xeon).", "r²SCAN single point (18 atoms, 75 k-points, spin-polarised): 21 s on 16 vCPUs (Intel Xeon).", "r²SCAN single point with electric field gradients (18 atoms, 75 k-points, spin-polarised, 800 eV cutoff): 73 s on 16 vCPUs (Intel Xeon).", "Together these used 29 vCPU-minutes."]}}